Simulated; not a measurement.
{"formula": "Ta3V8Mo", "space_group": "P3m1", "property": "orbital make-up of the electronic states", "method": {"name": "r²SCAN, with Löwdin's projections of the states", "program": "our DFT code", "known_error": "In our tests on 61 crystals, our DFT code and VASP agreed within 0.05 eV on a centre and 1 point on a share nine times in ten, but another choice of orbitals often changes a share by 10 to 60% of itself, and typically moves a centre by 0.1 eV, or by 0.3 for an early metal's d and 0.7 for a metal's p."}, "notes": ["Our DFT code projects the states on free atoms' orbitals, made orthogonal by Löwdin's method, and our own script averages over energy, so counts and shares are approximate.", "A shell's centre is the mean energy of the middle 80% of its filled states, over all its element's atoms, and its marks are the means around their 10% and 90% points. Its count includes its share of the bonds, so a formally empty shell has one too.", "Energies are from the Fermi level, and states are counted down to −17 eV. A shell may have gaps between its marks, so its centre is a mean and needn't be a level. Weight in a distant band can pull a mark far out, and the centre too.", "Densities of states are of both spins, and are converged to about 5%, except beside narrow peaks and in dips. Those at the Fermi level are averaged over about 0.1 eV, so beside a steep edge they take in its tail.", "The rest of the states lies in shells that aren't named, such as most elements' outer s, or in no orbital, as between the atoms. Most metals' empty p shells aren't projected on, so their neighbours' counts and shares take in part of that weight.", "These states are calculated without spin–orbit coupling, which would split Ta 5d."], "structure": {"cell": {"a": 5.037, "c": 8.04}, "sites": [["Ta", "1a", 0, 0, 0], ["Ta", "1a", 0, 0, 0.3776], ["Ta", "1b", "1/3", "2/3", 0.5025], ["V", "1c", "2/3", "1/3", 0.4394], ["V", "1c", "2/3", "1/3", 0.9385], ["V", "3d", 0.4973, 0.5027, 0.1867], ["V", "3d", 0.8358, 0.1642, 0.6909], ["Mo", "1b", "1/3", "2/3", 0.8785]], "relaxed_in": "r²SCAN", "starting_structure": "a calculated one from the Alexandria database"}, "values": {"filled_shells": {"Ta 5d": {"electrons_per_atom": 4.0, "centre_eV": -1.68, "lower_mark_eV": -3.5, "upper_mark_eV": -0.5}, "V 3d": {"electrons_per_atom": 4.0, "centre_eV": -1.43, "lower_mark_eV": -3.2, "upper_mark_eV": -0.4}, "Mo 4d": {"electrons_per_atom": 5.3, "centre_eV": -1.88, "lower_mark_eV": -3.5, "upper_mark_eV": -0.8}}, "states_at_the_fermi_level_per_eV_per_atom": 0.55, "mean_states_per_eV_per_atom_in_ranges_from_the_fermi_level": {"−1.5 to 0 eV": 1.72, "−0.3 to 0 eV": 0.78, "0 to 0.3 eV": 0.52, "0 to 1.5 eV": 0.89}, "shares_at_the_fermi_level_percent": {"V 3d": 71, "Ta 5d": 9, "Mo 4d": 4, "the rest": 16}, "states_at_the_fermi_level_per_eV_per_atom_of_its_element": {"Ta 5d": 0.21, "V 3d": 0.59, "Mo 4d": 0.24}}, "ground_state": {"method": "r²SCAN", "program": "our DFT code", "energy_above_hull_meV_per_atom": 15, "magnetic_order": "none"}, "notes_on_the_results": {"notes": ["Within 1.5 eV of the Fermi level the density of states, per eV and atom and averaged over about 0.1 eV, is highest (2.17) at −0.90 eV. It stays above half of that from −1.93 to −0.28 eV, which reaches beyond those 1.5 eV. Within 1.5 eV of the Fermi level it is lowest (0.48) at +0.35 eV."]}, "run_times": {"this_property": ["Our DFT code, r²SCAN single point with density of states (12 atoms, 320 k-points, 1,800-point k-mesh for the density of states): 40 s on 16 vCPUs (AMD EPYC)."]}}